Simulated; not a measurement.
{"formula": "Fe5Ti3O12", "space_group": "P1", "property": "effective masses", "method": {"name": "r²SCAN+U without spin–orbit coupling or phonons, as the bare bands' conductivity masses, averaged over each edge's carriers at 300 K", "program": "The DFT code and BoltzTraP2 26.3.1"}, "notes": ["A carrier's mass is the harmonic mean over directions.", "The distance to the next band is the least at one k-point, among the states within 0.1 eV of the edge.", "A density-of-states mass is that of one band with both spins which would hold as many carriers.", "The moments are held in their order, which a real crystal may have lost at 300 K. Another order, even of nearly the same energy, can halve or double a heavy mass.", "Values are capped at 50 mₑ. A heavier mass is only rough, and the interpolation's noise can make it far too light.", "These masses can depend strongly on the U, and with the same U two codes differed by a quarter in one of our tests. Real carriers in such a crystal may hop as small polarons, which are left out.", "Coordinates of k are in the reciprocal axes of the conventional cell.", "The remaining notes are on the crystal's structure and ground state.", "In our tests on oxides, the gap in r²SCAN with a U missed measured ones by 0.5 eV on average, and was about as often too wide as too narrow.", "r²SCAN+U can choose the wrong magnetic order, or give one to a crystal that really has none."], "caution": "Some of these results are doubtful; see the notes after them.", "values": {"electron_mass_mₑ": 40, "electron_masses_by_direction_mₑ": {"at 23° from [1−10]": 21, "at 5° from [110]": 37, "along c": "over 50"}, "electron_density_of_states_mass_mₑ": 11, "effective_density_of_conduction_states_at_300_K_per_cm3": 8.8e+20, "conduction_bottom_at": "near k = (0.04, 0.19, 0.16)", "distance_to_the_next_conduction_band_of_its_spin_eV": 0.01, "distance_to_the_conduction_bottom_of_the_other_spin_eV": 0.11, "hole_mass_mₑ": 26, "hole_masses_by_direction_mₑ": {"along a": 10, "normal to the ac plane": "over 50", "along c": "over 50"}, "hole_density_of_states_mass_mₑ": 9.5, "effective_density_of_valence_states_at_300_K_per_cm3": 7.3e+20, "valence_top_at": "zone-boundary point k = (0.5, 0.5, −0.5)", "distance_to_the_next_valence_band_of_its_spin_eV": 0.02, "distance_to_the_valence_top_of_the_other_spin_eV": 1.05}, "structure": {"cell": {"a": 5.504, "b": 7.496, "c": 10.205, "alpha": 90.04, "beta": 90, "gamma": 84.15}, "sites": [["Fe", "1a", 0, 0, 0], ["Fe", "1a", -0.0007, 0.5042, 0.9999], ["Fe", "1a", 0.4196, 0.7057, 0.5003], ["Fe", "1a", 0.422, 0.7059, 1.0008], ["Fe", "1a", 0.4962, 0.4953, 0.2447], ["Fe", "1a", 0.4988, 0.4964, 0.752], ["Fe", "1a", 0.4911, -0.0065, 0.7522], ["Fe", "1a", 0.9246, 0.2169, 0.2493], ["Fe", "1a", 0.9884, 0.9988, 0.5046], ["Fe", "1a", 0.9952, 0.4986, 0.4974], ["Ti", "1a", 0.4089, 0.213, 0.5007], ["Ti", "1a", 0.4217, 0.2002, 0.0028], ["Ti", "1a", 0.5077, 0.9983, 0.2539], ["Ti", "1a", 0.9155, 0.7077, 0.7524], ["Ti", "1a", 0.9186, 0.707, 0.2484], ["Ti", "1a", 0.912, 0.2103, 0.7521], ["O", "1a", 0.0538, 0.2637, 0.9138], ["O", "1a", 0.0601, 0.7474, 0.0874], ["O", "1a", 0.0532, 0.7494, 0.5845], ["O", "1a", 0.0649, 0.2535, 0.4353], ["O", "1a", 0.1846, 0.6158, 0.8441], ["O", "1a", 0.1891, 0.6132, 0.3521], ["O", "1a", 0.1991, 0.1123, 0.6631], ["O", "1a", 0.2407, 0.0987, 0.1556], ["O", "1a", 0.3573, 0.4337, 0.0696], ["O", "1a", 0.3661, 0.4472, 0.5709], ["O", "1a", 0.354, 0.963, 0.9227], ["O", "1a", 0.3767, 0.9509, 0.4229], ["O", "1a", 0.5507, 0.2432, 0.3407], ["O", "1a", 0.5663, 0.769, 0.1839], ["O", "1a", 0.556, 0.7615, 0.6686], ["O", "1a", 0.571, 0.2441, 0.8391], ["O", "1a", 0.6809, 0.1204, 0.605], ["O", "1a", 0.6969, 0.1085, 0.0958], ["O", "1a", 0.7069, 0.6015, 0.4048], ["O", "1a", 0.7141, 0.6063, 0.898], ["O", "1a", 0.863, 0.9439, 0.3158], ["O", "1a", 0.8669, 0.4595, 0.1718], ["O", "1a", 0.8603, 0.9451, 0.813], ["O", "1a", 0.8757, 0.4419, 0.6758]], "relaxed_in": "r²SCAN+U (U = 2.5 eV on Fe and 1.4 eV on Ti)", "starting_structure": "a calculated one from the Materials Project"}, "ground_state": {"method": "r²SCAN+U", "program": "dft", "energy_above_hull_meV_per_atom": 20, "magnetic_order": "ferrimagnetic"}, "notes_on_the_results": {"notes": ["Electrons, whose edge lies at a point near k = (0.04, 0.19, 0.16): 20.8 mₑ at 23° from [1−10], 37.3 at 5° from [110] and 850 along c, with a harmonic mean of 39.5. Their density-of-states mass, that of one band with both spins which would hold as many carriers as all their valleys do, is 10.7 mₑ. At the edge's own wavevector, the next band of its spin lies 0.09 eV higher. Among the states within 0.1 eV of the edge, that vertical distance falls to about 0.01 eV. The other spin's edge lies about 0.11 eV higher.", "Holes, whose edge lies at the zone-boundary point k = (0.5, 0.5, −0.5): 10.3 mₑ along a, 65 normal to the ac plane and 620 along c, with a harmonic mean of 26.4. Their density-of-states mass, that of one band with both spins which would hold as many carriers as all their valleys do, is 9.48 mₑ. At the edge's own wavevector, the next band of its spin lies 0.04 eV lower. Among the states within 0.1 eV of the edge, that vertical distance falls to about 0.02 eV. The other spin's edge lies about 1.05 eV lower.", "HSE06 puts the conduction bottom at Γ, so the electrons' masses may differ from these."], "on_the_method": {"known_error": "We have no test on magnets or on bands as narrow as its electrons' and holes', whose masses depend strongly on the functional and the U, and whose real carriers often hop as small polarons."}}, "run_times": {"this_property": ["r²SCAN+U single point with band energies, 7 runs (40 atoms, 96 k-points, spin-polarised): from 2.1 min (bands at 1 k-point) to 10 min (bands at 160 k-points) on 16 vCPUs (Intel Xeon), summing to 38 min.", "BoltzTraP2, band interpolation and Boltzmann transport (40 atoms, 18 bands, 89 irreducible k-points): 4 s on 4 vCPUs (AMD EPYC).", "Together these used 10 vCPU-hours."]}}